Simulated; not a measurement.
{"formula": "RbSrMoF6", "space_group": "Imma", "property": "Bader charges", "method": {"name": "r²SCAN+U (U = 2.7 eV on Mo), with Bader's analysis of the density", "program": "our DFT code", "known_error": "In our tests on over 100 crystals, our DFT code's and VASP's mean charges of an element differed by 0.01 e in the median, and by about 0.3 e at most, in perchlorates, where our DFT code's match a calculation with all the electrons."}, "notes": ["Sites are numbered by element in the order of the structure's list, and are given only where an element's atoms differ by 0.05 e or more.", "A Bader charge is not an oxidation state: in a salt it's usually smaller, and in an alloy it also counts how the atoms share the space.", "Our own script averages the atoms' charges, and gives any maximum of the density on a bond between two like atoms of a non-metal or metalloid to those atoms.", "The remaining notes are on the crystal's structure and ground state.", "The gap in r²SCAN+U may be too narrow, but a U on Mo or W can also open a gap in a crystal that is really a metal.", "r²SCAN+U can choose the wrong magnetic order, or give one to a crystal that really has none."], "caution": "The crystal's structure or ground state is in some doubt; see the notes after the results.", "structure": {"cell": {"a": 7.578, "b": 7.967, "c": 10.671}, "sites": [["Rb", "4e", 0, 0.25, 0.5982], ["Sr", "4a", 0, 0, 0], ["Mo", "4c", 0.25, 0.25, 0.25], ["F", "4e", 0, 0.25, 0.1675], ["F", "4e", 0, 0.25, 0.8803], ["F", "16j", 0.2159, 0.0692, 0.3833]], "relaxed_in": "r²SCAN+U (U = 2.7 eV on Mo)", "starting_structure": "a calculated one from the Alexandria database"}, "values": {"mean_charges_e": {"Rb": 0.93, "Sr": 1.73, "Mo": 2.15, "F": -0.8}, "charges_of_unlike_sites_e": {"F1": -0.79, "F2": -0.86, "F3": -0.79}, "mean_basin_volumes_Å3": {"Rb": 28.5, "Sr": 16.7, "Mo": 13.4, "F": 16.6}}, "ground_state": {"method": "r²SCAN+U", "program": "our DFT code", "energy_above_hull_meV_per_atom": 45, "magnetic_order": "ferromagnetic", "kind_of_order_is_decided_in_this_method": false}, "notes_on_the_results": {"notes": ["The remaining notes are on the crystal's structure and ground state.", "The magnetic order is undecided, since the lowest states are too close to rank with confidence.", "The gap depends on the order: in r²SCAN+U and on the same k-points, another state, with opposed spins and no net moment, has a gap that is 0.08 eV wider."]}, "run_times": {"this_property": ["Our DFT code, r²SCAN+U single point with Bader charges (18 atoms, 128 k-points, spin-polarised): 51 s on 16 vCPUs (Intel Xeon)."]}}